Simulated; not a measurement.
{"series": "the reactions of one O vacancy (at O264, a vacancy of O) in a stack of amorphous Al₂O₃ on β-Ga₂O₃(-201), by the reagent", "what_changes": "the reagent", "about": "These values are gathered from the members' own records, and the series may have further members that aren't given here. A pair of members is compared in the methods that have both. The methods disagree on it if two put it in opposite orders, each by more than any stated margin, and it's otherwise too close to tell if one is within that margin. Signs are counted likewise. A percentage is null where the mean size is within the margin. Agreement between methods doesn't show that they're right.", "quantities": [{"quantity": "the barrier from the start, in eV", "methods_and_checks": ["Plane-wave PAW DFT, with waves that fade out about a cutoff of 510 eV and end at 561, the one k-point (¼, ¼, ¼) and 0.01 eV of Gaussian smearing. A learned potential proposed each route, and r²SCAN and HSE06 each relaxed its ends and its elastic band, unless a member's note says otherwise. The other hybrids are single points on HSE06's path, and the other functionals on r²SCAN's. Each member has its own lowest route, so the partner atoms can differ, as well as what the series changes. A route has a start and an end. Each is this route's own local minimum, with the reactants or the products side by side, and their lowest form can lie well under it. Against 10 measured activation energies of H₂'s reaction with dangling bonds and of the H's loss, with zero-point terms, HSE06 was 0.35 eV off on average (16% of their size). That missed our marks, but beat predicting no change between like cases. The others' mean misses were: HISS 0.36 eV (17%), r²SCAN 0.39 eV (18%). At the Si and Ge of a channel, its barriers counted from H₂ in the gas were on average 0.33 eV too low (21%), and its energies to free an H atom 0.48 eV too high (18%). Some of the measured barriers count from H₂ dissolved in the oxide, which could move that first error by 0.1 eV (6%) either way. Those are all in Si, SiGe, SiC or SiO₂, and no other material's, passivant's or step's energy was checked. On amorphous Al₂O₃ on β-Ga₂O₃(-201): The Al₂O₃ has partly ordered, following the crystal, with its O in five planes, so it is no true glass, though its band edges are taken as the glass's."], "members": [{"member": "H that leaves", "note": "The step is H in the O vacancy → the vacancy + H on a nearby anion, in a cell of charge +1. In r²SCAN another route's end, with the products placed otherwise, lies 0.19 eV under this one's, so the barrier from there is that much higher. The two paths differ in whether Al175–O211 changes, so some of the functionals' spread may come from that.", "HSE06": 2.84, "HISS": 3.04, "r²SCAN": 2.9}, {"member": "a proton that strips its H", "note": "The step is H in the O vacancy + H on a nearby anion → the vacancy + H₂, in a cell of charge +2.", "HSE06": 1.24, "HISS": 1.28, "r²SCAN": 1.17}], "agreement": {"margin": 0.05, "all methods": {"on_each_member's_sign": {"agree": 2, "disagree": 0}, "on_each_pair's_order": {"agree": 1, "disagree": 0}}, "HISS against HSE06": {"on_each_member's_sign": {"agree": 2, "disagree": 0}, "on_each_pair's_order": {"agree": 1, "disagree": 0}, "mean_difference": 0.12, "mean_absolute_difference_as_percent_of_the_mean_size": 5.9, "mean_absolute_difference_in_changes_between_members_as_percent_of_their_mean_size": 10.0}, "r²SCAN against HSE06": {"on_each_member's_sign": {"agree": 2, "disagree": 0}, "on_each_pair's_order": {"agree": 1, "disagree": 0}, "mean_difference": -0.005, "mean_absolute_difference_as_percent_of_the_mean_size": 3.2, "mean_absolute_difference_in_changes_between_members_as_percent_of_their_mean_size": 8.1}}}, {"quantity": "the reverse barrier, in eV", "methods_and_checks": ["Plane-wave PAW DFT, with waves that fade out about a cutoff of 510 eV and end at 561, the one k-point (¼, ¼, ¼) and 0.01 eV of Gaussian smearing. A learned potential proposed each route, and r²SCAN and HSE06 each relaxed its ends and its elastic band, unless a member's note says otherwise. The other hybrids are single points on HSE06's path, and the other functionals on r²SCAN's. Each member has its own lowest route, so the partner atoms can differ, as well as what the series changes. A route has a start and an end. Each is this route's own local minimum, with the reactants or the products side by side, and their lowest form can lie well under it. Against 10 measured activation energies of H₂'s reaction with dangling bonds and of the H's loss, with zero-point terms, HSE06 was 0.35 eV off on average (16% of their size). That missed our marks, but beat predicting no change between like cases. The others' mean misses were: HISS 0.36 eV (17%), r²SCAN 0.39 eV (18%). At the Si and Ge of a channel, its barriers counted from H₂ in the gas were on average 0.33 eV too low (21%), and its energies to free an H atom 0.48 eV too high (18%). Some of the measured barriers count from H₂ dissolved in the oxide, which could move that first error by 0.1 eV (6%) either way. Those are all in Si, SiGe, SiC or SiO₂, and no other material's, passivant's or step's energy was checked. On amorphous Al₂O₃ on β-Ga₂O₃(-201): The Al₂O₃ has partly ordered, following the crystal, with its O in five planes, so it is no true glass, though its band edges are taken as the glass's."], "members": [{"member": "H that leaves", "note": "The step is H in the O vacancy → the vacancy + H on a nearby anion, in a cell of charge +1. In r²SCAN another route's end, with the products placed otherwise, lies 0.19 eV under this one's, so the barrier from there is that much higher. The two paths differ in whether Al175–O211 changes, so some of the functionals' spread may come from that.", "HSE06": 0.95, "HISS": 1.05, "r²SCAN": 0.82}, {"member": "a proton that strips its H", "note": "The step is H in the O vacancy + H on a nearby anion → the vacancy + H₂, in a cell of charge +2.", "HSE06": 0.51, "HISS": 0.47, "r²SCAN": 0.56}], "agreement": {"margin": 0.05, "all methods": {"on_each_member's_sign": {"agree": 2, "disagree": 0}, "on_each_pair's_order": {"agree": 1, "disagree": 0}}, "HISS against HSE06": {"on_each_member's_sign": {"agree": 2, "disagree": 0}, "on_each_pair's_order": {"agree": 1, "disagree": 0}, "mean_difference": 0.03, "mean_absolute_difference_as_percent_of_the_mean_size": 9.6, "mean_absolute_difference_in_changes_between_members_as_percent_of_their_mean_size": 31.8}, "r²SCAN against HSE06": {"on_each_member's_sign": {"agree": 2, "disagree": 0}, "on_each_pair's_order": {"agree": 1, "disagree": 0}, "mean_difference": -0.04, "mean_absolute_difference_as_percent_of_the_mean_size": 12.3, "mean_absolute_difference_in_changes_between_members_as_percent_of_their_mean_size": 40.9}}}, {"quantity": "the reaction energy, in eV", "methods_and_checks": ["Plane-wave PAW DFT, with waves that fade out about a cutoff of 510 eV and end at 561, the one k-point (¼, ¼, ¼) and 0.01 eV of Gaussian smearing. A learned potential proposed each route, and r²SCAN and HSE06 each relaxed its ends and its elastic band, unless a member's note says otherwise. The other hybrids are single points on HSE06's path, and the other functionals on r²SCAN's. Each member has its own lowest route, so the partner atoms can differ, as well as what the series changes. A route has a start and an end. Each is this route's own local minimum, with the reactants or the products side by side, and their lowest form can lie well under it. Against 10 measured activation energies of H₂'s reaction with dangling bonds and of the H's loss, with zero-point terms, HSE06 was 0.35 eV off on average (16% of their size). That missed our marks, but beat predicting no change between like cases. The others' mean misses were: HISS 0.36 eV (17%), r²SCAN 0.39 eV (18%). At the Si and Ge of a channel, its barriers counted from H₂ in the gas were on average 0.33 eV too low (21%), and its energies to free an H atom 0.48 eV too high (18%). Some of the measured barriers count from H₂ dissolved in the oxide, which could move that first error by 0.1 eV (6%) either way. Those are all in Si, SiGe, SiC or SiO₂, and no other material's, passivant's or step's energy was checked. On amorphous Al₂O₃ on β-Ga₂O₃(-201): The Al₂O₃ has partly ordered, following the crystal, with its O in five planes, so it is no true glass, though its band edges are taken as the glass's."], "members": [{"member": "H that leaves", "note": "The step is H in the O vacancy → the vacancy + H on a nearby anion, in a cell of charge +1. In r²SCAN another route's end, with the products placed otherwise, lies 0.19 eV under this one's, so the barrier from there is that much higher. The two paths differ in whether Al175–O211 changes, so some of the functionals' spread may come from that.", "HSE06": 1.88, "HISS": 2.0, "r²SCAN": 2.08}, {"member": "a proton that strips its H", "note": "The step is H in the O vacancy + H on a nearby anion → the vacancy + H₂, in a cell of charge +2.", "HSE06": 0.73, "HISS": 0.81, "r²SCAN": 0.61}], "agreement": {"margin": 0.05, "all methods": {"on_each_member's_sign": {"agree": 2, "disagree": 0}, "on_each_pair's_order": {"agree": 1, "disagree": 0}}, "HISS against HSE06": {"on_each_member's_sign": {"agree": 2, "disagree": 0}, "on_each_pair's_order": {"agree": 1, "disagree": 0}, "mean_difference": 0.1, "mean_absolute_difference_as_percent_of_the_mean_size": 7.7, "mean_absolute_difference_in_changes_between_members_as_percent_of_their_mean_size": 3.5}, "r²SCAN against HSE06": {"on_each_member's_sign": {"agree": 2, "disagree": 0}, "on_each_pair's_order": {"agree": 1, "disagree": 0}, "mean_difference": 0.04, "mean_absolute_difference_as_percent_of_the_mean_size": 12.3, "mean_absolute_difference_in_changes_between_members_as_percent_of_their_mean_size": 27.8}}}]}